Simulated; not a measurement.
{"formula": "Mg2CoIr5B2", "space_group": "P4/mbm", "property": "electric field gradients and quadrupole couplings", "method": {"name": "r²SCAN", "program": "dft", "known_error": "These runs use the DFT code's usual PAW data, as the ground state did."}, "notes": ["The gradients are for atoms at rest. Vzz is the tensor's principal value of largest size. A coupling is the size of eQVzz/h, for the isotope's tabulated quadrupole moment Q (Stone, IAEA, INDC(NDS)-0833, 2021). A site's number counts its element's sites in the structure's order.", "Spin–orbit coupling is left out, which can move the gradients at and beside Ir. In our tests it moved some heavy elements' by next to nothing, and Bi's in Bi₂Se₃ by over half.", "The gradients are those of the magnetic state, whose order, uneven filling of the orbitals or slight distortion can give a site a gradient or an asymmetry that the structure's symmetry forbids. Where it makes a site's atoms differ, the largest is given. An NQR line leaves out the hyperfine field of that order, which would split it.", "The remaining notes are on the crystal's structure and ground state.", "r²SCAN can give a metal moments that are too large, or that the real one lacks, and can choose the wrong order."], "caution": "Some of these results are doubtful; see the notes after them.", "values": {"sites": {"Mg": {"Vzz_1e21_V_per_m2": -0.44, "asymmetry": 0.45, "isotope": "25Mg", "quadrupole_coupling_size_MHz": 2.1, "highest_NQR_line_MHz": 0.606}, "Co": {"Vzz_1e21_V_per_m2": 1.3, "asymmetry": 0.0, "isotope": "59Co", "quadrupole_coupling_size_MHz": 13.2, "highest_NQR_line_MHz": 2.83}, "Ir1": {"Vzz_1e21_V_per_m2": -9.34, "asymmetry": 0.58, "Vzz_axis": "at right angles to c", "isotope": "191Ir", "quadrupole_coupling_size_MHz": 184, "highest_NQR_line_MHz": 97.2}, "Ir2": {"Vzz_1e21_V_per_m2": 7.8, "asymmetry": 0.24, "Vzz_axis": "at right angles to c", "isotope": "191Ir", "quadrupole_coupling_size_MHz": 154, "highest_NQR_line_MHz": 77.7}, "B": {"Vzz_1e21_V_per_m2": 0.37, "asymmetry": 0.01, "isotope": "11B", "quadrupole_coupling_size_MHz": 0.362, "highest_NQR_line_MHz": 0.181}}}, "structure": {"cell": {"a": 9.376, "c": 2.908}, "sites": [["Mg", "4g", 0.1764, 0.6764, 0], ["Co", "2a", 0, 0, 0], ["Ir", "2c", 0, 0.5, 0.5], ["Ir", "8j", 0.0713, 0.2144, 0.5], ["B", "4g", 0.3735, 0.8735, 0]], "relaxed_in": "r²SCAN", "starting_structure": "a calculated one from the Materials Project"}, "ground_state": {"method": "r²SCAN", "program": "dft", "energy_above_hull_meV_per_atom": 0, "magnetic_order": "antiferromagnetic"}, "notes_on_the_results": {"notes": ["By Löwdin's projections in the DFT code, Ir1's d orbitals hold 8.06 electrons, and dxy + dx²−y² − (dxz + dyz)/2 − dz² is +0.33, with z along the axis of Vzz; Ir2's d orbitals hold 8.14 electrons, and dxy + dx²−y² − (dxz + dyz)/2 − dz² is −0.32, with z along the axis of Vzz. These counts move charge from anions to cations, so they compare only between sites with like neighbours, and to about 0.03 electron. A positive imbalance makes Vzz more positive, but uneven p orbitals, which aren't counted, often outweigh it.", "The gradient at Ir1 and Ir2 is less sure than the known error says.", "At Mg, Co and B, a coarser mesh of k-points may change the gradient by up to a quarter, or by 0.04 × 10²¹ V/m² where it is small."]}, "run_times": {"this_property": ["r²SCAN single point with electric field gradients (40 atoms, 192 k-points, spin-polarised): 4.0 min on 16 vCPUs (Intel Xeon).", "r²SCAN single point with electric field gradients on a coarser k-mesh as a check (40 atoms, 175 k-points, spin-polarised): 2.6 min on 16 vCPUs (Intel Xeon).", "r²SCAN single point (40 atoms, 180 k-points, spin-polarised): 2.3 min on 16 vCPUs (AMD EPYC).", "Together these used 2.3 vCPU-hours."]}}